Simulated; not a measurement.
{"formula": "Ba8Ag", "space_group": "I4/mmm", "property": "electric field gradients and quadrupole couplings", "method": {"name": "r²SCAN", "program": "dft", "known_error": "In our tests on 74 crystals, none a known magnet or with a U, 83 quadrupole couplings lay typically 10% from the measured ones, but small ones can be far off, and in four salts with nearly degenerate d orbitals Fe's Mössbauer splittings were mostly 1.6 to 3 times too large."}, "notes": ["The gradients are for atoms at rest. Vzz is the tensor's principal value of largest size. A coupling is the size of eQVzz/h, for the isotope's tabulated quadrupole moment Q (Stone, IAEA, INDC(NDS)-0833, 2021). A site's number counts its element's sites in the structure's order.", "The gradients are those of the magnetic state, whose order, uneven filling of the orbitals or slight distortion can give a site a gradient or an asymmetry that the structure's symmetry forbids. Where it makes a site's atoms differ, the largest is given. An NQR line leaves out the hyperfine field of that order, which would split it."], "caution": "Some of these results are doubtful; see the notes after them.", "values": {"sites": {"Ba1": {"Vzz_1e21_V_per_m2": 6.18, "asymmetry": 0.84, "Vzz_axis": "at right angles to c", "isotope": "137Ba", "quadrupole_coupling_size_MHz": 35.3, "highest_NQR_line_MHz": 19.6}, "Ba2": {"Vzz_1e21_V_per_m2": -1.99, "asymmetry": 0.09, "Vzz_axis": "along c", "isotope": "137Ba", "quadrupole_coupling_size_MHz": 11.4, "highest_NQR_line_MHz": 5.69}, "Ag": {"Vzz_1e21_V_per_m2": 4.12, "asymmetry": 0.0}}}, "structure": {"cell": {"a": 14.713, "c": 4.739}, "sites": [["Ba", "8h", 0.3571, 0.3571, 0], ["Ba", "8i", 0.335, 0, 0], ["Ag", "2a", 0, 0, 0]], "relaxed_in": "r²SCAN", "starting_structure": "a calculated one from the Alexandria database"}, "ground_state": {"method": "r²SCAN", "program": "dft", "energy_above_hull_meV_per_atom": 67, "magnetic_order": "antiferromagnetic"}, "notes_on_the_results": {"notes": ["At Ag, a coarser mesh of k-points may change the gradient by up to a quarter, or by 0.04 × 10²¹ V/m² where it is small.", "Where the asymmetry is near 1, Vzz's sign and axis say little.", "The remaining notes are on the crystal's structure and ground state.", "Only some starts reach its moments, and DFT often gives such a metal moments that the real one lacks, so this one's may not be real."]}, "run_times": {"this_property": ["r²SCAN single point with electric field gradients, 2 runs (18 atoms, spin-polarised): 7.3 min (108 k-points) and 11 min (180 k-points) on 16 vCPUs (AMD EPYC)."]}}